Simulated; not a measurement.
{"formula": "SrRhPdSn2", "space_group": "P4/nmm", "property": "plasma frequency and Fermi velocity", "method": {"name": "r²SCAN", "program": "The DFT code and BoltzTraP2 26.3.1", "known_error": "In our tests on 28 metals, its plasma frequencies missed the measured ones by 13% in the median and were mostly too high, most of all in the magnets Fe and FeSn, at 1.7 and 2.6 times the measured."}, "notes": ["BoltzTraP2 interpolated the bands from 228 irreducible k-points. The sums over the Fermi surface are at 300 K, without spin–orbit coupling. The plasma frequency is Drude's, unscreened. All electrons are taken to have one mean free path λ, which isn't calculated. Correlations that make electrons heavier are left out."], "structure": {"origin_choice": 2, "cell": {"a": 4.707, "c": 10.286}, "sites": [["Sr", "2c", 0.25, 0.25, 0.2439], ["Rh", "2c", 0.25, 0.25, 0.6236], ["Pd", "2a", 0.75, 0.25, 0], ["Sn", "2b", 0.75, 0.25, 0.5], ["Sn", "2c", 0.25, 0.25, 0.8759]], "relaxed_in": "r²SCAN", "starting_structure": "a calculated one from the Open Quantum Materials Database"}, "values": {"plasma_frequency_eV": 4.24, "rms_fermi_velocity_1e5_m_per_s": 5.39, "resistivity_times_mean_free_path_1e-16_ohm_m2": 15.5, "lowest_plasma_frequency_eV": 2.81, "highest_plasma_frequency_eV": 4.8, "resistivity_times_mean_free_path_along_best_axis_1e-16_ohm_m2": 12.1, "resistivity_times_mean_free_path_along_worst_axis_1e-16_ohm_m2": 35.5}, "ground_state": {"method": "r²SCAN", "program": "dft", "energy_above_hull_meV_per_atom": 3, "magnetic_order": "none"}, "notes_on_the_results": {"notes": ["The plasma frequency is 4.80 eV in the ab plane and 2.81 along c, with a root mean square of 4.24. On their own k-mesh, these sums have 0.54 states per eV and atom at the Fermi level.", "The resistivity times λ is 12.1 × 10⁻¹⁶ Ω m² in the ab plane and 35.5 along c, with a harmonic mean of 15.5."]}, "run_times": {"this_property": ["r²SCAN single point with band energies (10 atoms, 196 k-points, bands at 40 k-points): 15 s on 4 vCPUs (AMD EPYC).", "r²SCAN single point with band energies, 4 runs (10 atoms, 196 k-points): from 11 s (bands at 105 k-points) to 17 s (bands at 320 k-points) on 16 vCPUs (AMD EPYC), summing to 53 s.", "BoltzTraP2, band interpolation and Boltzmann transport, 3 runs (10 atoms, 8 bands): from 4 s (228 irreducible k-points) to 6 s (40 irreducible k-points) on 4 vCPUs (AMD EPYC), summing to 15 s.", "Together these used 16 vCPU-minutes."]}}